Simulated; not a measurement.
{"formula": "Ni2HfSn", "space_group": "Fm-3m", "property": "sound speeds, the Debye temperature, and rough estimates of the thermal conductivity", "method": {"name": "Christoffel's equation for sound, starting from the crystal as relaxed in revPBE+D3", "program": "dft", "run_in": "revPBE+D3", "by_quantity": ["Debye temperature, longitudinal speed of sound, transverse speed of sound: revPBE+D3, from the elastic constants"], "in_general": "The elastic constants, from strained cells in the ground state's own method, give the speeds and the Debye temperature. Cahill's model gives the conductivity of a glass, and Slack's formula a rough one for the crystal, with no scattering calculated and the anharmonicity guessed from Poisson's ratio. In our test on 51 measured crystals, with r²SCAN's elastic constants, Slack's was typically off by a factor of 2.6, either way. The ground state's own program gives the stresses. Our own scripts fit the elastic constants to them, and apply the published formulas."}, "structure": {"cell": {"a": 6.194}, "sites": [["Ni", "8c", 0.25, 0.25, 0.25], ["Hf", "4a", 0, 0, 0], ["Sn", "4b", 0.5, 0.5, 0.5]], "relaxed_in": "revPBE+D3", "starting_structure": "a measured one from the Crystallography Open Database"}, "values": {"longitudinal_sound_speed_of_a_polycrystal_in_km/s": 4.6, "shear_sound_speed_of_a_polycrystal_in_km/s": 2.24, "Debye_mean_of_the_sound_speeds_in_km/s": 2.47, "highest_sound_speed_in_any_direction_in_km/s": 5.0, "lowest_sound_speed_in_any_direction_in_km/s": 1.59, "acoustic_impedance_of_a_polycrystal_in_MRayl": 53.3, "Debye_temperature_from_the_elastic_constants_in_K": 299, "least_lattice_thermal_conductivity_at_300_K_by_Cahill's_model_in_W/(m_K)": 0.77, "lattice_thermal_conductivity_at_300_K_by_Slack's_formula_in_W/(m_K)": null}, "notes_on_the_results": {"notes": ["Sound, from the elastic constants by the DFT code's revPBE+D3: in a polycrystal 4.60 km/s lengthwise and 2.24 in shear, from a bulk modulus of 168 GPa, a shear modulus of 58.1 GPa and a density of 11.59 g/cm³. Its acoustic impedance is 53.3 MRayl.", "The three waves' speeds in km/s are 4.22, 2.81 and 2.81 along a. Over all directions they range from 1.59 to 5.00.", "Debye temperature: 299 K, from a mean speed of 2.47 km/s, which is over the single crystal's directions and weights the slowest waves most.", "Cahill's model gives 0.77 W/(m K) at 300 K for the conductivity that its lattice would have as a glass, which is roughly the least that it could have.", "In revPBE+D3 it is a metal, whose electrons carry and scatter heat, so Slack's estimate is left out."]}, "run_times": {"this_calculation": ["revPBE+D3 relaxation in a fixed cell for the elastic constants, 2 runs (4 atoms, 17×17×17 k-mesh, 3 steps): 19 to 46 s each on 16 vCPUs."]}}